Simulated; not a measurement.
{"material": "amorphous Ti₀.₆Si₀.₄O₂ on GaN", "family": "amorphous insulators on GaN and silicon carbide", "design": {"channel": "GaN", "host": "Ti", "guest": "Si", "share": 0.4, "nitrogen": 0}, "what": "one periodic stack of amorphous Ti₀.₆Si₀.₄O₂ and GaN(0001), with two interfaces", "formula": "Ga120Ti23H18N120O85Si15", "method": "Quenched from the melt with the learned potential PET-MAD, and partly relaxed in r²SCAN with the channel's inner planes held. The barriers use this stack's line-up, HSE06 edges for the channel, and dielectric-dependent PBE0 edges for the vibrating glass. The channel is two mirrored halves, whose backs are capped with hydrogen and face each other across a gap.", "check_against_measurements": {"summary": "Barriers for holes were compared with 18 photoemission values from three groups, mostly of simple oxides on GaN. A change of insulator within one group's values was 0.63 eV off, against 1.03 eV for predicting no change, but among the metal oxides alone it was hardly better than predicting no change. Barriers for electrons failed the same check (1.6 eV off, no better than no change), and oxynitrides, the interface's own dipole and the other properties are unchecked.", "properties": {"barrier for holes": {"bar": "missed, with an error in a change of 0.63 eV, where 0.5 was allowed and predicting no change gives 1.03", "least_change_taken_as_resolved": "0.65 eV"}}, "failed": {"barrier for electrons": "an error in a change of 1.63 eV, against a bar of 0.50 and 1.60 for predicting no change"}}, "known_limit": "Against 12 measured cases on GaN and SiC, ten of this method's conduction edges were within about 0.8 eV, as often high as low. MgO's was about 3 eV too low, and that of an oxide of Al and Ti 1.5 eV too high. So a change in the barrier for electrons between insulators was no better than predicting none.", "caveats": ["By our own rule, a cell is partly crystallised if its cations' strongest Bragg peak is over half a perfect crystal's. Glassy ones have 0.15 to 0.4 of it, and some lie between.", "The hybrid's gaps of these glasses can miss those of real films by about 2 eV either way. Silica's is 9.9 eV against a measured 8.9 (Afanas'ev and Stesmans, 2000), and MgO's barriers on GaN are 2.3 eV for holes and 0.1 for electrons, against a measured 1.2 and 2.8 (Supardan and colleagues, 2019)."], "against_photoemission": "This very pair wasn't compared. In the check's TiO₂ on GaN, the insulator's conduction edge over the channel's valence edge is 0.53 eV above one group's measured value, and the barrier for holes is 0.34 eV above one group's measured value. This design may miss by another amount.", "quench_ps": 13.8, "partly_crystallised": false, "strongest_bragg_peak_of_the_cations": 0.221, "barriers_ev": {"electrons": 1.163, "holes": 1.802}, "r2scan_gap_at_one_k_point_ev": 2.412, "largest_force_left_ev_angstrom": 0.085, "structure_from_learned_potential": {"lattice_angstrom": [[9.567, 5.524, 0.0], [-9.567, 5.524, 0.0], [0.0, 0.0, 46.836]], "sites_fractional": [["Ga", 0.994, 0.5015, 0.5985], ["Ga", 0.1641, 0.8334, 0.5978], ["Ga", 0.9983, 0.9987, 0.5982], ["Ga", 0.1649, 0.3307, 0.597], ["Ga", 0.3219, 0.6557, 0.6008], ["Ga", 0.3321, 0.1647, 0.5931], ["Ga", 0.4968, 0.4977, 0.5986], ["Ga", 0.6568, 0.826, 0.601], ["Ga", 0.4967, 0.0002, 0.5999], ["Ga", 0.6636, 0.3338, 0.5978], ["Ga", 0.8313, 0.6657, 0.5992], ["Ga", 0.8287, 0.1646, 0.6027], ["N", 0.1626, 0.6659, 0.5852], ["N", 0.3324, 0.9959, 0.5838], ["N", 0.1621, 0.1626, 0.5829], ["N", 0.3313, 0.4987, 0.5844], ["N", 0.49, 0.829, 0.5872], ["N", 0.5008, 0.3346, 0.5834], ["N", 0.6642, 0.6648, 0.5859], ["N", 0.8256, 0.9971, 0.5875], ["N", 0.6652, 0.1644, 0.5863], ["N", 0.829, 0.4989, 0.5846], ["N", 0.9973, 0.8315, 0.5848], ["N", 0.9944, 0.3309, 0.5871], ["Ga", 0.1669, 0.6666, 0.5437], ["Ga", 0.3337, 0.9985, 0.5427], ["Ga", 0.1653, 0.1659, 0.5423], ["Ga", 0.3335, 0.5005, 0.5434], ["Ga", 0.4982, 0.8324, 0.5448], ["Ga", 0.5012, 0.3348, 0.5426], ["Ga", 0.6667, 0.6667, 0.5441], ["Ga", 0.8316, 0.9997, 0.5448], ["Ga", 0.6668, 0.166, 0.5443], ["Ga", 0.833, 0.5003, 0.5434], ["Ga", 0.9997, 0.833, 0.5435], ["Ga", 0.9984, 0.3326, 0.5443], ["N", 0.0, 0.5, 0.5299], ["N", 0.1667, 0.8333, 0.5299], ["N", 0.0, 0.0, 0.5299], ["N", 0.1667, 0.3333, 0.5299], ["N", 0.3333, 0.6667, 0.5299], ["N", 0.3333, 0.1667, 0.5299], ["N", 0.5, 0.5, 0.5299], ["N", 0.6667, 0.8333, 0.5299], ["N", 0.5, 0.0, 0.5299], ["N", 0.6667, 0.3333, 0.5299], ["N", 0.8333, 0.6667, 0.5299], ["N", 0.8333, 0.1667, 0.5299], ["Ga", 0.0, 0.5, 0.4882], ["Ga", 0.1667, 0.8333, 0.4882], ["Ga", 0.0, 0.0, 0.4882], ["Ga", 0.1667, 0.3333, 0.4882], ["Ga", 0.3333, 0.6667, 0.4882], ["Ga", 0.3333, 0.1667, 0.4882], ["Ga", 0.5, 0.5, 0.4882], ["Ga", 0.6667, 0.8333, 0.4882], ["Ga", 0.5, 0.0, 0.4882], ["Ga", 0.6667, 0.3333, 0.4882], ["Ga", 0.8333, 0.6667, 0.4882], ["Ga", 0.8333, 0.1667, 0.4882], ["N", 0.1667, 0.6667, 0.4745], ["N", 0.3333, 1.0, 0.4745], ["N", 0.1667, 0.1667, 0.4745], ["N", 0.3333, 0.5, 0.4745], ["N", 0.5, 0.8333, 0.4745], ["N", 0.5, 0.3333, 0.4745], ["N", 0.6667, 0.6667, 0.4745], ["N", 0.8333, 1.0, 0.4745], ["N", 0.6667, 0.1667, 0.4745], ["N", 0.8333, 0.5, 0.4745], ["N", 0.0, 0.8333, 0.4745], ["N", 1.0, 0.3333, 0.4745], ["Ga", 0.1667, 0.6667, 0.4327], ["Ga", 0.3333, 1.0, 0.4327], ["Ga", 0.1667, 0.1667, 0.4327], ["Ga", 0.3333, 0.5, 0.4327], ["Ga", 0.5, 0.8333, 0.4327], ["Ga", 0.5, 0.3333, 0.4327], ["Ga", 0.6667, 0.6667, 0.4327], ["Ga", 0.8333, 1.0, 0.4327], ["Ga", 0.6667, 0.1667, 0.4327], ["Ga", 0.8333, 0.5, 0.4327], ["Ga", 0.0, 0.8333, 0.4327], ["Ga", 1.0, 0.3333, 0.4327], ["N", 0.0, 0.5, 0.419], ["N", 0.1667, 0.8333, 0.419], ["N", 0.0, 0.0, 0.419], ["N", 0.1667, 0.3333, 0.419], ["N", 0.3333, 0.6667, 0.419], ["N", 0.3333, 0.1667, 0.419], ["N", 0.5, 0.5, 0.419], ["N", 0.6667, 0.8333, 0.419], ["N", 0.5, 0.0, 0.419], ["N", 0.6667, 0.3333, 0.419], ["N", 0.8333, 0.6667, 0.419], ["N", 0.8333, 0.1667, 0.419], ["Ga", 0.0, 0.5, 0.3772], ["Ga", 0.1667, 0.8333, 0.3772], ["Ga", 0.0, 0.0, 0.3772], ["Ga", 0.1667, 0.3333, 0.3772], ["Ga", 0.3333, 0.6667, 0.3772], ["Ga", 0.3333, 0.1667, 0.3772], ["Ga", 0.5, 0.5, 0.3772], ["Ga", 0.6667, 0.8333, 0.3772], ["Ga", 0.5, 0.0, 0.3772], ["Ga", 0.6667, 0.3333, 0.3772], ["Ga", 0.8333, 0.6667, 0.3772], ["Ga", 0.8333, 0.1667, 0.3772], ["N", 0.1667, 0.6667, 0.3636], ["N", 0.3333, 1.0, 0.3636], ["N", 0.1667, 0.1667, 0.3636], ["N", 0.3333, 0.5, 0.3636], ["N", 0.5, 0.8333, 0.3636], ["N", 0.5, 0.3333, 0.3636], ["N", 0.6667, 0.6667, 0.3636], ["N", 0.8333, 1.0, 0.3636], ["N", 0.6667, 0.1667, 0.3636], ["N", 0.8333, 0.5, 0.3636], ["N", 0.0, 0.8333, 0.3636], ["N", 1.0, 0.3333, 0.3636], ["H", 0.3333, 1.0, 0.3418], ["H", 0.1667, 0.1667, 0.3418], ["H", 0.3333, 0.5, 0.3418], ["H", 0.5, 0.8333, 0.3418], ["H", 0.6667, 0.6667, 0.3418], ["H", 0.6667, 0.1667, 0.3418], ["H", 0.8333, 0.5, 0.3418], ["H", 0.0, 0.8333, 0.3418], ["H", 1.0, 0.3333, 0.3418], ["Ga", 0.9896, 0.4939, 0.9993], ["Ga", 0.1704, 0.8362, 0.0037], ["Ga", 0.0015, 0.9974, 0.9996], ["Ga", 0.1599, 0.329, 0.0009], ["Ga", 0.3291, 0.6702, 0.9997], ["Ga", 0.3359, 0.1686, 0.0008], ["Ga", 0.4941, 0.5007, 0.9971], ["Ga", 0.665, 0.8315, 0.9994], ["Ga", 0.4976, 0.0028, 0.0014], ["Ga", 0.6632, 0.3379, 1.0], ["Ga", 0.8311, 0.669, 0.0008], ["Ga", 0.8296, 0.1636, 0.0007], ["N", 0.16, 0.6602, 0.0134], ["N", 0.3376, 0.0069, 0.0163], ["N", 0.1662, 0.1644, 0.0139], ["N", 0.3285, 0.5014, 0.0119], ["N", 0.4964, 0.8339, 0.0138], ["N", 0.4987, 0.3406, 0.0138], ["N", 0.6582, 0.6634, 0.0131], ["N", 0.8342, 0.9963, 0.0136], ["N", 0.6635, 0.1699, 0.0137], ["N", 0.8303, 0.5032, 0.0143], ["N", 0.0018, 0.8339, 0.0145], ["N", 0.9943, 0.3305, 0.0142], ["Ga", 0.1655, 0.6647, 0.0553], ["Ga", 0.3348, 0.0018, 0.0568], ["Ga", 0.1666, 0.1657, 0.0553], ["Ga", 0.3336, 0.5004, 0.0546], ["Ga", 0.4998, 0.8335, 0.0553], ["Ga", 0.5003, 0.335, 0.0551], ["Ga", 0.6647, 0.6656, 0.0549], ["Ga", 0.8338, 0.9993, 0.0552], ["Ga", 0.6663, 0.1675, 0.0553], ["Ga", 0.8332, 0.5006, 0.0554], ["Ga", 0.9999, 0.8337, 0.0558], ["Ga", 0.9991, 0.3331, 0.0555], ["N", 0.0, 0.5, 0.0691], ["N", 0.1667, 0.8333, 0.0691], ["N", 0.0, 0.0, 0.0691], ["N", 0.1667, 0.3333, 0.0691], ["N", 0.3333, 0.6667, 0.0691], ["N", 0.3333, 0.1667, 0.0691], ["N", 0.5, 0.5, 0.0691], ["N", 0.6667, 0.8333, 0.0691], ["N", 0.5, 0.0, 0.0691], ["N", 0.6667, 0.3333, 0.0691], ["N", 0.8333, 0.6667, 0.0691], ["N", 0.8333, 0.1667, 0.0691], ["Ga", 0.0, 0.5, 0.1109], ["Ga", 0.1667, 0.8333, 0.1109], ["Ga", 0.0, 0.0, 0.1109], ["Ga", 0.1667, 0.3333, 0.1109], ["Ga", 0.3333, 0.6667, 0.1109], ["Ga", 0.3333, 0.1667, 0.1109], ["Ga", 0.5, 0.5, 0.1109], ["Ga", 0.6667, 0.8333, 0.1109], ["Ga", 0.5, 0.0, 0.1109], ["Ga", 0.6667, 0.3333, 0.1109], ["Ga", 0.8333, 0.6667, 0.1109], ["Ga", 0.8333, 0.1667, 0.1109], ["N", 0.1667, 0.6667, 0.1246], ["N", 0.3333, 1.0, 0.1246], ["N", 0.1667, 0.1667, 0.1246], ["N", 0.3333, 0.5, 0.1246], ["N", 0.5, 0.8333, 0.1246], ["N", 0.5, 0.3333, 0.1246], ["N", 0.6667, 0.6667, 0.1246], ["N", 0.8333, 1.0, 0.1246], ["N", 0.6667, 0.1667, 0.1246], ["N", 0.8333, 0.5, 0.1246], ["N", 0.0, 0.8333, 0.1246], ["N", 1.0, 0.3333, 0.1246], ["Ga", 0.1667, 0.6667, 0.1664], ["Ga", 0.3333, 1.0, 0.1664], ["Ga", 0.1667, 0.1667, 0.1664], ["Ga", 0.3333, 0.5, 0.1664], ["Ga", 0.5, 0.8333, 0.1664], ["Ga", 0.5, 0.3333, 0.1664], ["Ga", 0.6667, 0.6667, 0.1664], ["Ga", 0.8333, 1.0, 0.1664], ["Ga", 0.6667, 0.1667, 0.1664], ["Ga", 0.8333, 0.5, 0.1664], ["Ga", 0.0, 0.8333, 0.1664], ["Ga", 1.0, 0.3333, 0.1664], ["N", 0.0, 0.5, 0.18], ["N", 0.1667, 0.8333, 0.18], ["N", 0.0, 0.0, 0.18], ["N", 0.1667, 0.3333, 0.18], ["N", 0.3333, 0.6667, 0.18], ["N", 0.3333, 0.1667, 0.18], ["N", 0.5, 0.5, 0.18], ["N", 0.6667, 0.8333, 0.18], ["N", 0.5, 0.0, 0.18], ["N", 0.6667, 0.3333, 0.18], ["N", 0.8333, 0.6667, 0.18], ["N", 0.8333, 0.1667, 0.18], ["Ga", 0.0, 0.5, 0.2218], ["Ga", 0.1667, 0.8333, 0.2218], ["Ga", 0.0, 0.0, 0.2218], ["Ga", 0.1667, 0.3333, 0.2218], ["Ga", 0.3333, 0.6667, 0.2218], ["Ga", 0.3333, 0.1667, 0.2218], ["Ga", 0.5, 0.5, 0.2218], ["Ga", 0.6667, 0.8333, 0.2218], ["Ga", 0.5, 0.0, 0.2218], ["Ga", 0.6667, 0.3333, 0.2218], ["Ga", 0.8333, 0.6667, 0.2218], ["Ga", 0.8333, 0.1667, 0.2218], ["N", 0.1667, 0.6667, 0.2355], ["N", 0.3333, 1.0, 0.2355], ["N", 0.1667, 0.1667, 0.2355], ["N", 0.3333, 0.5, 0.2355], ["N", 0.5, 0.8333, 0.2355], ["N", 0.5, 0.3333, 0.2355], ["N", 0.6667, 0.6667, 0.2355], ["N", 0.8333, 1.0, 0.2355], ["N", 0.6667, 0.1667, 0.2355], ["N", 0.8333, 0.5, 0.2355], ["N", 0.0, 0.8333, 0.2355], ["N", 1.0, 0.3333, 0.2355], ["H", 0.3333, 1.0, 0.2573], ["H", 0.1667, 0.1667, 0.2573], ["H", 0.3333, 0.5, 0.2573], ["H", 0.5, 0.8333, 0.2573], ["H", 0.6667, 0.6667, 0.2573], ["H", 0.6667, 0.1667, 0.2573], ["H", 0.8333, 0.5, 0.2573], ["H", 0.0, 0.8333, 0.2573], ["H", 1.0, 0.3333, 0.2573], ["Si", 0.3411, 0.8551, 0.9476], ["Si", 0.6597, 0.9839, 0.9483], ["O", 0.6665, 0.91, 0.7482], ["O", 0.9928, 0.0608, 0.7934], ["O", 0.4593, 0.4945, 0.9555], ["O", 0.0254, 0.3143, 0.8226], ["O", 0.8125, 0.7971, 0.7929], ["O", 0.2088, 0.1101, 0.7328], ["O", 0.2993, 0.8616, 0.915], ["O", 0.3939, 0.8268, 0.7406], ["Ti", 0.417, 0.4925, 0.7155], ["Ti", 0.6276, 0.901, 0.8784], ["O", 0.2077, 0.0956, 0.6748], ["O", 0.1268, 0.2897, 0.9633], ["O", 0.7745, 0.4224, 0.8037], ["O", 0.0141, 0.4402, 0.7375], ["O", 0.2484, 0.5077, 0.9101], ["O", 0.2432, 0.8761, 0.9686], ["O", 0.6738, 0.3346, 0.6374], ["Ti", 0.7261, 0.4615, 0.8887], ["O", 0.574, 0.6197, 0.6983], ["Si", 0.6127, 0.998, 0.8187], ["O", 0.9451, 0.4538, 0.9619], ["O", 0.8692, 0.6348, 0.7632], ["O", 0.3152, 0.3497, 0.6895], ["O", 0.9992, 0.845, 0.6811], ["Ti", 0.6295, 0.2031, 0.6617], ["O", 0.3859, 0.7009, 0.6896], ["O", 0.531, 0.3173, 0.8291], ["Ti", 0.9424, 0.2028, 0.7929], ["Ti", 0.4382, 0.3266, 0.9361], ["O", 0.1677, 0.2883, 0.6347], ["O", 0.1324, 0.6469, 0.6802], ["O", 0.2871, 0.5075, 0.7376], ["O", 0.7848, 0.6225, 0.8694], ["O", 0.6692, 0.3663, 0.9613], ["Si", 0.0352, 0.9964, 0.669], ["O", 0.8315, 0.533, 0.9203], ["O", 0.874, 0.5673, 0.6957], ["Ti", 0.1973, 0.4712, 0.8203], ["O", 0.5535, 0.3788, 0.9049], ["O", 0.8485, 0.6645, 0.638], ["O", 0.8191, 0.2254, 0.7733], ["O", 0.4942, 0.0332, 0.6408], ["Ti", 0.1522, 0.0914, 0.7692], ["O", 0.6384, 0.8377, 0.9609], ["O", 0.3779, 0.1924, 0.963], ["Si", 0.1419, 0.5119, 0.8859], ["O", 0.9585, 0.0673, 0.6865], ["O", 0.7709, 0.0093, 0.8125], ["O", 0.184, 0.8562, 0.6378], ["Ti", 0.9028, 0.2087, 0.6783], ["O", 0.4516, 0.3617, 0.7309], ["O", 0.0532, 0.3787, 0.6733], ["O", 0.5849, 0.0934, 0.7418], ["O", 0.7541, 0.3994, 0.746], ["Ti", 0.9535, 0.5699, 0.7291], ["Si", 0.9379, 0.8259, 0.9417], ["Si", 0.9099, 0.8019, 0.766], ["O", 0.2163, 0.554, 0.8542], ["O", 0.8746, 0.8499, 0.913], ["Si", 0.739, 0.4764, 0.7745], ["O", 0.8063, 0.1668, 0.6439], ["O", 0.9677, 0.1474, 0.9142], ["O", 0.3107, 0.1917, 0.7883], ["Ti", 0.1028, 0.1682, 0.9365], ["O", 0.7609, 0.251, 0.6923], ["O", 0.0503, 0.7797, 0.9334], ["Ti", 0.7983, 0.9582, 0.7204], ["O", 0.8655, 0.1503, 0.7225], ["O", 0.022, 0.9861, 0.9587], ["O", 0.4787, 0.1973, 0.6831], ["O", 0.3358, 0.7038, 0.9574], ["O", 0.9945, 0.5289, 0.6378], ["O", 0.8785, 0.8616, 0.7373], ["Ti", 0.5544, 0.7455, 0.6747], ["Si", 0.1436, 0.4441, 0.7556], ["O", 0.4979, 0.7403, 0.9062], ["Ti", 0.4423, 0.3609, 0.8028], ["Si", 0.6777, 0.3119, 0.8291], ["Ti", 0.8863, 0.8096, 0.8747], ["O", 0.5955, 0.7743, 0.6376], ["O", 0.5038, 0.9772, 0.9581], ["Si", 0.1214, 0.5325, 0.6569], ["O", 0.5312, 0.8975, 0.8448], ["O", 0.1743, 0.5335, 0.7854], ["Si", 0.8098, 0.4081, 0.942], ["O", 0.3199, 0.929, 0.6914], ["O", 0.8282, 0.72, 0.9644], ["O", 0.0737, 0.8411, 0.8799], ["O", 0.9956, 0.9908, 0.6364], ["O", 0.5229, 0.9354, 0.7896], ["O", 0.9402, 0.9244, 0.8417], ["O", 0.1035, 0.6285, 0.8954], ["Ti", 0.4038, 0.6141, 0.9305], ["O", 0.2714, 0.25, 0.9181], ["O", 0.6812, 0.9106, 0.6905], ["Ti", 0.3177, 0.0064, 0.6567], ["Ti", 0.7598, 0.2323, 0.7366], ["Ti", 0.8517, 0.2011, 0.8968], ["Si", 0.1307, 0.7809, 0.9043], ["Ti", 0.967, 0.6799, 0.6647], ["O", 0.2551, 0.5782, 0.6368], ["Ti", 0.3171, 0.3009, 0.6501], ["O", 0.7144, 0.8163, 0.8688], ["O", 0.7675, 0.0884, 0.8676], ["O", 0.3469, 0.1636, 0.632], ["Ti", 0.3496, 0.2119, 0.7077], ["O", 0.3425, 0.4369, 0.8163], ["O", 0.7711, 0.2848, 0.9187], ["Si", 0.5371, 0.9365, 0.7553], ["O", 0.0027, 0.3635, 0.8835], ["O", 0.1156, 0.7206, 0.7313], ["O", 0.7456, 0.355, 0.86], ["O", 0.4616, 0.4545, 0.6366], ["Si", 0.8698, 0.9337, 0.8134], ["O", 0.0962, 0.2821, 0.7662], ["O", 0.0753, 0.9016, 0.7734], ["O", 0.5931, 0.4728, 0.7795], ["Ti", 0.2807, 0.7699, 0.7085], ["O", 0.7817, 0.118, 0.9638], ["O", 0.6751, 0.0048, 0.9148], ["O", 0.644, 0.1568, 0.8209]]}, "structure_after_r2scan": {"lattice_angstrom": [[9.567, 5.524, 0.0], [-9.567, 5.524, 0.0], [0.0, 0.0, 46.836]], "sites_fractional": [["Ga", 0.9978, 0.5028, 0.5993], ["Ga", 0.1671, 0.8336, 0.5983], ["Ga", 1.0, 0.9981, 0.5982], ["Ga", 0.1685, 0.3303, 0.598], ["Ga", 0.3259, 0.6566, 0.6013], ["Ga", 0.334, 0.1648, 0.593], ["Ga", 0.4993, 0.4971, 0.5991], ["Ga", 0.6595, 0.8259, 0.6008], ["Ga", 0.5001, 1.0, 0.5993], ["Ga", 0.6668, 0.3339, 0.5973], ["Ga", 0.8342, 0.6659, 0.5994], ["Ga", 0.8319, 0.1648, 0.6027], ["N", 0.1663, 0.6663, 0.5855], ["N", 0.3347, 0.9959, 0.5839], ["N", 0.164, 0.1629, 0.5832], ["N", 0.3337, 0.4984, 0.5849], ["N", 0.4927, 0.8287, 0.587], ["N", 0.503, 0.3345, 0.5835], ["N", 0.6667, 0.6642, 0.586], ["N", 0.8279, 0.9972, 0.5874], ["N", 0.6683, 0.1646, 0.586], ["N", 0.8334, 0.5, 0.5847], ["N", 0.0003, 0.8317, 0.5849], ["N", 0.9982, 0.3321, 0.5877], ["Ga", 0.1673, 0.6668, 0.544], ["Ga", 0.3336, 0.9983, 0.5427], ["Ga", 0.1654, 0.1661, 0.5425], ["Ga", 0.3338, 0.5004, 0.5437], ["Ga", 0.4983, 0.8322, 0.5447], ["Ga", 0.5015, 0.335, 0.5426], ["Ga", 0.6669, 0.6664, 0.5442], ["Ga", 0.8318, 0.9998, 0.5448], ["Ga", 0.6672, 0.166, 0.5441], ["Ga", 0.8338, 0.5007, 0.5435], ["Ga", 0.0001, 0.833, 0.5436], ["Ga", 0.9991, 0.3328, 0.5446], ["N", 0.0, 0.5, 0.5299], ["N", 0.1667, 0.8333, 0.5299], ["N", 0.0, 0.0, 0.5299], ["N", 0.1667, 0.3333, 0.5299], ["N", 0.3333, 0.6667, 0.5299], ["N", 0.3333, 0.1667, 0.5299], ["N", 0.5, 0.5, 0.5299], ["N", 0.6667, 0.8333, 0.5299], ["N", 0.5, 0.0, 0.5299], ["N", 0.6667, 0.3333, 0.5299], ["N", 0.8333, 0.6667, 0.5299], ["N", 0.8333, 0.1667, 0.5299], ["Ga", 0.0, 0.5, 0.4882], ["Ga", 0.1667, 0.8333, 0.4882], ["Ga", 0.0, 0.0, 0.4882], ["Ga", 0.1667, 0.3333, 0.4882], ["Ga", 0.3333, 0.6667, 0.4882], ["Ga", 0.3333, 0.1667, 0.4882], ["Ga", 0.5, 0.5, 0.4882], ["Ga", 0.6667, 0.8333, 0.4882], ["Ga", 0.5, 0.0, 0.4882], ["Ga", 0.6667, 0.3333, 0.4882], ["Ga", 0.8333, 0.6667, 0.4882], ["Ga", 0.8333, 0.1667, 0.4882], ["N", 0.1667, 0.6667, 0.4745], ["N", 0.3333, 1.0, 0.4745], ["N", 0.1667, 0.1667, 0.4745], ["N", 0.3333, 0.5, 0.4745], ["N", 0.5, 0.8333, 0.4745], ["N", 0.5, 0.3333, 0.4745], ["N", 0.6667, 0.6667, 0.4745], ["N", 0.8333, 1.0, 0.4745], ["N", 0.6667, 0.1667, 0.4745], ["N", 0.8333, 0.5, 0.4745], ["N", 0.0, 0.8333, 0.4745], ["N", 1.0, 0.3333, 0.4745], ["Ga", 0.1667, 0.6667, 0.4327], ["Ga", 0.3333, 1.0, 0.4327], ["Ga", 0.1667, 0.1667, 0.4327], ["Ga", 0.3333, 0.5, 0.4327], ["Ga", 0.5, 0.8333, 0.4327], ["Ga", 0.5, 0.3333, 0.4327], ["Ga", 0.6667, 0.6667, 0.4327], ["Ga", 0.8333, 1.0, 0.4327], ["Ga", 0.6667, 0.1667, 0.4327], ["Ga", 0.8333, 0.5, 0.4327], ["Ga", 0.0, 0.8333, 0.4327], ["Ga", 1.0, 0.3333, 0.4327], ["N", 0.0, 0.5, 0.419], ["N", 0.1667, 0.8333, 0.419], ["N", 0.0, 0.0, 0.419], ["N", 0.1667, 0.3333, 0.419], ["N", 0.3333, 0.6667, 0.419], ["N", 0.3333, 0.1667, 0.419], ["N", 0.5, 0.5, 0.419], ["N", 0.6667, 0.8333, 0.419], ["N", 0.5, 0.0, 0.419], ["N", 0.6667, 0.3333, 0.419], ["N", 0.8333, 0.6667, 0.419], ["N", 0.8333, 0.1667, 0.419], ["Ga", 0.0, 0.5, 0.3772], ["Ga", 0.1667, 0.8333, 0.3772], ["Ga", 0.0, 0.0, 0.3772], ["Ga", 0.1667, 0.3333, 0.3772], ["Ga", 0.3333, 0.6667, 0.3772], ["Ga", 0.3333, 0.1667, 0.3772], ["Ga", 0.5, 0.5, 0.3772], ["Ga", 0.6667, 0.8333, 0.3772], ["Ga", 0.5, 0.0, 0.3772], ["Ga", 0.6667, 0.3333, 0.3772], ["Ga", 0.8333, 0.6667, 0.3772], ["Ga", 0.8333, 0.1667, 0.3772], ["N", 0.1667, 0.6667, 0.3636], ["N", 0.3333, 1.0, 0.3636], ["N", 0.1667, 0.1667, 0.3636], ["N", 0.3333, 0.5, 0.3636], ["N", 0.5, 0.8333, 0.3636], ["N", 0.5, 0.3333, 0.3636], ["N", 0.6667, 0.6667, 0.3636], ["N", 0.8333, 1.0, 0.3636], ["N", 0.6667, 0.1667, 0.3636], ["N", 0.8333, 0.5, 0.3636], ["N", 0.0, 0.8333, 0.3636], ["N", 1.0, 0.3333, 0.3636], ["H", 0.3333, 1.0, 0.3418], ["H", 0.1667, 0.1667, 0.3418], ["H", 0.3333, 0.5, 0.3418], ["H", 0.5, 0.8333, 0.3418], ["H", 0.6667, 0.6667, 0.3418], ["H", 0.6667, 0.1667, 0.3418], ["H", 0.8333, 0.5, 0.3418], ["H", 0.0, 0.8333, 0.3418], ["H", 1.0, 0.3333, 0.3418], ["Ga", 0.9934, 0.4958, 0.9997], ["Ga", 0.1744, 0.838, 0.0033], ["Ga", 0.0049, 0.9991, 0.9994], ["Ga", 0.1638, 0.3316, 0.001], ["Ga", 0.3333, 0.6711, 0.9997], ["Ga", 0.3364, 0.1705, 0.9998], ["Ga", 0.4994, 0.5032, 0.9969], ["Ga", 0.6692, 0.835, 0.9996], ["Ga", 0.5002, 0.0038, 0.0013], ["Ga", 0.6672, 0.338, 0.9997], ["Ga", 0.835, 0.6723, 0.0005], ["Ga", 0.8336, 0.1663, 0.0008], ["N", 0.164, 0.6621, 0.0133], ["N", 0.3407, 0.0103, 0.0158], ["N", 0.168, 0.1663, 0.0139], ["N", 0.3337, 0.5035, 0.0118], ["N", 0.4998, 0.8359, 0.0136], ["N", 0.5014, 0.3407, 0.0129], ["N", 0.6626, 0.6663, 0.013], ["N", 0.8381, 0.9991, 0.0135], ["N", 0.6664, 0.1703, 0.0138], ["N", 0.8324, 0.5048, 0.014], ["N", 0.0061, 0.8359, 0.0144], ["N", 0.9984, 0.3326, 0.0143], ["Ga", 0.166, 0.665, 0.0553], ["Ga", 0.3352, 0.0025, 0.0564], ["Ga", 0.1667, 0.1658, 0.0553], ["Ga", 0.3342, 0.5007, 0.0546], ["Ga", 0.5001, 0.8338, 0.0554], ["Ga", 0.5003, 0.3348, 0.0547], ["Ga", 0.6653, 0.666, 0.0548], ["Ga", 0.8344, 0.9997, 0.0551], ["Ga", 0.6664, 0.1674, 0.0554], ["Ga", 0.8331, 0.5008, 0.0553], ["Ga", 0.0005, 0.834, 0.0557], ["Ga", 0.9996, 0.3332, 0.0555], ["N", 0.0, 0.5, 0.0691], ["N", 0.1667, 0.8333, 0.0691], ["N", 0.0, 0.0, 0.0691], ["N", 0.1667, 0.3333, 0.0691], ["N", 0.3333, 0.6667, 0.0691], ["N", 0.3333, 0.1667, 0.0691], ["N", 0.5, 0.5, 0.0691], ["N", 0.6667, 0.8333, 0.0691], ["N", 0.5, 0.0, 0.0691], ["N", 0.6667, 0.3333, 0.0691], ["N", 0.8333, 0.6667, 0.0691], ["N", 0.8333, 0.1667, 0.0691], ["Ga", 0.0, 0.5, 0.1109], ["Ga", 0.1667, 0.8333, 0.1109], ["Ga", 0.0, 0.0, 0.1109], ["Ga", 0.1667, 0.3333, 0.1109], ["Ga", 0.3333, 0.6667, 0.1109], ["Ga", 0.3333, 0.1667, 0.1109], ["Ga", 0.5, 0.5, 0.1109], ["Ga", 0.6667, 0.8333, 0.1109], ["Ga", 0.5, 0.0, 0.1109], ["Ga", 0.6667, 0.3333, 0.1109], ["Ga", 0.8333, 0.6667, 0.1109], ["Ga", 0.8333, 0.1667, 0.1109], ["N", 0.1667, 0.6667, 0.1246], ["N", 0.3333, 1.0, 0.1246], ["N", 0.1667, 0.1667, 0.1246], ["N", 0.3333, 0.5, 0.1246], ["N", 0.5, 0.8333, 0.1246], ["N", 0.5, 0.3333, 0.1246], ["N", 0.6667, 0.6667, 0.1246], ["N", 0.8333, 1.0, 0.1246], ["N", 0.6667, 0.1667, 0.1246], ["N", 0.8333, 0.5, 0.1246], ["N", 0.0, 0.8333, 0.1246], ["N", 1.0, 0.3333, 0.1246], ["Ga", 0.1667, 0.6667, 0.1664], ["Ga", 0.3333, 1.0, 0.1664], ["Ga", 0.1667, 0.1667, 0.1664], ["Ga", 0.3333, 0.5, 0.1664], ["Ga", 0.5, 0.8333, 0.1664], ["Ga", 0.5, 0.3333, 0.1664], ["Ga", 0.6667, 0.6667, 0.1664], ["Ga", 0.8333, 1.0, 0.1664], ["Ga", 0.6667, 0.1667, 0.1664], ["Ga", 0.8333, 0.5, 0.1664], ["Ga", 0.0, 0.8333, 0.1664], ["Ga", 1.0, 0.3333, 0.1664], ["N", 0.0, 0.5, 0.18], ["N", 0.1667, 0.8333, 0.18], ["N", 0.0, 0.0, 0.18], ["N", 0.1667, 0.3333, 0.18], ["N", 0.3333, 0.6667, 0.18], ["N", 0.3333, 0.1667, 0.18], ["N", 0.5, 0.5, 0.18], ["N", 0.6667, 0.8333, 0.18], ["N", 0.5, 0.0, 0.18], ["N", 0.6667, 0.3333, 0.18], ["N", 0.8333, 0.6667, 0.18], ["N", 0.8333, 0.1667, 0.18], ["Ga", 0.0, 0.5, 0.2218], ["Ga", 0.1667, 0.8333, 0.2218], ["Ga", 0.0, 0.0, 0.2218], ["Ga", 0.1667, 0.3333, 0.2218], ["Ga", 0.3333, 0.6667, 0.2218], ["Ga", 0.3333, 0.1667, 0.2218], ["Ga", 0.5, 0.5, 0.2218], ["Ga", 0.6667, 0.8333, 0.2218], ["Ga", 0.5, 0.0, 0.2218], ["Ga", 0.6667, 0.3333, 0.2218], ["Ga", 0.8333, 0.6667, 0.2218], ["Ga", 0.8333, 0.1667, 0.2218], ["N", 0.1667, 0.6667, 0.2355], ["N", 0.3333, 1.0, 0.2355], ["N", 0.1667, 0.1667, 0.2355], ["N", 0.3333, 0.5, 0.2355], ["N", 0.5, 0.8333, 0.2355], ["N", 0.5, 0.3333, 0.2355], ["N", 0.6667, 0.6667, 0.2355], ["N", 0.8333, 1.0, 0.2355], ["N", 0.6667, 0.1667, 0.2355], ["N", 0.8333, 0.5, 0.2355], ["N", 0.0, 0.8333, 0.2355], ["N", 1.0, 0.3333, 0.2355], ["H", 0.3333, 1.0, 0.2573], ["H", 0.1667, 0.1667, 0.2573], ["H", 0.3333, 0.5, 0.2573], ["H", 0.5, 0.8333, 0.2573], ["H", 0.6667, 0.6667, 0.2573], ["H", 0.6667, 0.1667, 0.2573], ["H", 0.8333, 0.5, 0.2573], ["H", 0.0, 0.8333, 0.2573], ["H", 1.0, 0.3333, 0.2573], ["Si", 0.3533, 0.8535, 0.9475], ["Si", 0.6733, 0.9942, 0.9482], ["O", 0.6757, 0.9132, 0.7461], ["O", 0.0124, 0.0659, 0.7934], ["O", 0.479, 0.5027, 0.9549], ["O", 0.0428, 0.3255, 0.8213], ["O", 0.8278, 0.801, 0.7942], ["O", 0.2096, 0.0973, 0.7341], ["O", 0.3088, 0.8556, 0.9149], ["O", 0.3986, 0.8298, 0.7422], ["Ti", 0.4339, 0.462, 0.7181], ["Ti", 0.6554, 0.9091, 0.8785], ["O", 0.2128, 0.0922, 0.6736], ["O", 0.1478, 0.3043, 0.9627], ["O", 0.7945, 0.4281, 0.8029], ["O", 0.0526, 0.4644, 0.7374], ["O", 0.2719, 0.5261, 0.9093], ["O", 0.2557, 0.873, 0.9688], ["O", 0.6875, 0.3375, 0.6364], ["Ti", 0.7466, 0.4585, 0.8896], ["O", 0.5527, 0.5999, 0.696], ["Si", 0.6349, 0.0053, 0.8186], ["O", 0.9495, 0.4534, 0.9624], ["O", 0.8803, 0.6367, 0.763], ["O", 0.3201, 0.3288, 0.6924], ["O", 0.0009, 0.8468, 0.6814], ["Ti", 0.6421, 0.2046, 0.6605], ["O", 0.4194, 0.771, 0.6867], ["O", 0.5546, 0.323, 0.8294], ["Ti", 0.9619, 0.2093, 0.7921], ["Ti", 0.4541, 0.3349, 0.9351], ["O", 0.1789, 0.2916, 0.6358], ["O", 0.149, 0.6555, 0.682], ["O", 0.3156, 0.5016, 0.7381], ["O", 0.8058, 0.6224, 0.8704], ["O", 0.6682, 0.3519, 0.9605], ["Si", 0.041, 0.9982, 0.6686], ["O", 0.8348, 0.54, 0.9229], ["O", 0.8867, 0.5688, 0.6954], ["Ti", 0.2185, 0.4777, 0.8205], ["O", 0.5691, 0.3745, 0.904], ["O", 0.8562, 0.6659, 0.6381], ["O", 0.835, 0.2244, 0.7715], ["O", 0.5011, 0.0316, 0.64], ["Ti", 0.1698, 0.0808, 0.7712], ["O", 0.6562, 0.8503, 0.9609], ["O", 0.3491, 0.1915, 0.9609], ["Si", 0.1594, 0.5194, 0.8855], ["O", 0.9761, 0.0791, 0.6865], ["O", 0.7914, 0.0154, 0.8125], ["O", 0.1905, 0.8576, 0.6384], ["Ti", 0.9143, 0.2141, 0.6786], ["O", 0.4718, 0.3248, 0.7297], ["O", 0.0637, 0.3869, 0.6739], ["O", 0.5894, 0.0938, 0.7425], ["O", 0.7757, 0.4038, 0.7454], ["Ti", 0.9751, 0.5778, 0.7284], ["Si", 0.9483, 0.8319, 0.9417], ["Si", 0.9255, 0.8026, 0.7678], ["O", 0.234, 0.5658, 0.8539], ["O", 0.8859, 0.8534, 0.9124], ["Si", 0.7538, 0.4775, 0.7738], ["O", 0.8149, 0.1673, 0.6439], ["O", 0.9953, 0.1518, 0.9163], ["O", 0.3327, 0.188, 0.7886], ["Ti", 0.1376, 0.181, 0.938], ["O", 0.7672, 0.2509, 0.6919], ["O", 0.062, 0.7859, 0.9335], ["Ti", 0.8187, 0.9617, 0.7208], ["O", 0.8741, 0.1542, 0.721], ["O", 0.0331, 0.9903, 0.9589], ["O", 0.4899, 0.1989, 0.6791], ["O", 0.3525, 0.7059, 0.9574], ["O", 0.0096, 0.5398, 0.6386], ["O", 0.9006, 0.8717, 0.7397], ["Ti", 0.5594, 0.7463, 0.6744], ["Si", 0.1731, 0.4552, 0.756], ["O", 0.5266, 0.7517, 0.9068], ["Ti", 0.4582, 0.3579, 0.8034], ["Si", 0.702, 0.3193, 0.8289], ["Ti", 0.9023, 0.8098, 0.8747], ["O", 0.5989, 0.7739, 0.6373], ["O", 0.5144, 0.981, 0.9573], ["Si", 0.1344, 0.5415, 0.6581], ["O", 0.5578, 0.9131, 0.8461], ["O", 0.2107, 0.5479, 0.7853], ["Si", 0.8164, 0.4092, 0.9422], ["O", 0.3226, 0.9617, 0.6957], ["O", 0.8371, 0.725, 0.964], ["O", 0.0903, 0.8448, 0.88], ["O", 0.9968, 0.9901, 0.6363], ["O", 0.5423, 0.9367, 0.7901], ["O", 0.9634, 0.9315, 0.8422], ["O", 0.1055, 0.6241, 0.8957], ["Ti", 0.4261, 0.6227, 0.9302], ["O", 0.2978, 0.2837, 0.9157], ["O", 0.7148, 0.8914, 0.6897], ["Ti", 0.3299, 0.0114, 0.656], ["Ti", 0.765, 0.2295, 0.7363], ["Ti", 0.8799, 0.2055, 0.8981], ["Si", 0.1401, 0.7795, 0.9047], ["Ti", 0.9755, 0.6845, 0.6648], ["O", 0.2697, 0.5877, 0.6384], ["Ti", 0.3257, 0.3001, 0.6519], ["O", 0.7291, 0.8146, 0.8664], ["O", 0.8062, 0.0924, 0.8686], ["O", 0.3507, 0.1619, 0.6317], ["Ti", 0.3522, 0.1768, 0.7079], ["O", 0.3562, 0.4322, 0.8168], ["O", 0.794, 0.3032, 0.9158], ["Si", 0.5476, 0.9377, 0.7557], ["O", 0.0298, 0.3645, 0.8835], ["O", 0.1233, 0.7411, 0.7311], ["O", 0.7747, 0.3625, 0.8593], ["O", 0.4687, 0.4513, 0.6371], ["Si", 0.8894, 0.9399, 0.8142], ["O", 0.1124, 0.2911, 0.7662], ["O", 0.0898, 0.8932, 0.7768], ["O", 0.6039, 0.4674, 0.778], ["Ti", 0.294, 0.7961, 0.7094], ["O", 0.7919, 0.1323, 0.9634], ["O", 0.6949, 0.0177, 0.9147], ["O", 0.6694, 0.1649, 0.8201]]}, "definitions": "The barrier for holes is the channel's valence edge less the insulator's, and that for electrons is the insulator's conduction edge less the channel's. By our own rule, the glass's valence edge passes over one filled level for every 20 anions, which in oxides usually puts it 0.2 to 0.7 eV under the highest, and with nitrogen can put it further. Its conduction edge passes over up to as many empty levels that are spread over fewer than ten atoms.", "run_times": ["r²SCAN and HSE06 on the channel's crystal (4 atoms): 11 s on 16 vCPUs (Intel Xeon).", "melt, quench and vibrations of the glass with PET-MAD, 6 runs (105 atoms): 3,016 to 3,149 s each on 4 vCPUs (AMD EPYC).", "r²SCAN relaxation of the glass in the DFT code, 6 runs (105 atoms): 225 to 812 s each on 16 vCPUs (AMD EPYC, Intel Xeon).", "levels of the glass in the DFT code, once with HSE06 and twice with dielectric-dependent PBE0, 6 runs (105 atoms): 251 to 456 s each on 16 vCPUs (AMD EPYC, Intel Xeon).", "melt and quench of the insulator on the channel with PET-MAD, 10 runs (291 atoms): 1,363 to 3,841 s each on 16 vCPUs (AMD EPYC).", "r²SCAN relaxation of the stack in the DFT code, 10 runs (381 atoms): 324 to 1,009 s each on 16 vCPUs (AMD EPYC, Intel Xeon)."]}